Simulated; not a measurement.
{"formula": "Ra2B5O9I", "space_group": "Pnn2", "property": "point defect", "of": {"defect": "interstitial H"}, "method": {"name": "r²SCAN supercell at one k-point, searched from several starting structures in PBEsol, corrected for its size, and set against HSE06's band edges", "program": "VASP 6.6.1, with our DFT code for the band edges and the permittivity, and pydefect 0.10.1 for the correction", "known_error": "Hydrogen's levels were 0.07 eV from measured ones on average in eight semiconductors, though in wide gaps it came out deep where a shallow state is also seen; formation energies were 0.5 eV off for Schottky and Frenkel pairs, nearly all in halides, and a like calculation of neutral oxygen vacancies was 0.8 eV off."}, "notes": ["Charges from +1 to −1 were calculated, in a supercell of 136 atoms whose images lie 13.5 Å apart. There, at one mean-value k-point, away from Γ, VASP relaxed eleven defect structures with PBEsol, and then, with r²SCAN, the best at each charge that the defect held. A relaxation stops, often at its first step in the second functional, once it is predicted to gain under 4 meV more in the first or 8 meV in the second, and that gain is counted. One that runs out of steps may have up to 50 meV left. The size correction (after Kumagai and Oba) uses a static permittivity of 6.8 to 7.4 by axis.", "Only its likeliest places were calculated, so a lower one may have been missed. Only the nearest neighbours are listed, so longer bonds may be left out. HSE06 often makes so wide a gap too narrow, by a few tenths of an eV or, in the widest, by over 2 eV, so levels may lie further from one edge or both than is given, and one just inside the true gap may be missed. The edges' error also passes into the formation energies of charged states, and of those with a shallow or localised carrier.", "The remaining notes are on the crystal's structure and ground state.", "Nearly all the compounds of Ra from which the hull is built are copies of like elements' compounds, so a missing competing phase is likelier than usual.", "The gap in r²SCAN is typically 20 to 30% too narrow, by our tests.", "With spin–orbit coupling a gap in r²SCAN is usually too narrow, so it needn't be nearer the real one than the gap without."], "caution": "The crystal's structure or ground state is in some doubt; see the notes after the results.", "structure": {"cell": {"a": 12.027, "b": 11.881, "c": 6.745}, "sites": [["Ra", "4c", 0.0218, 0.2125, 0], ["Ra", "4c", 0.2235, 0.5451, 0.1549], ["B", "4c", 0.0477, 0.7324, 0.4697], ["B", "4c", 0.1763, 0.2963, 0.5], ["B", "4c", 0.216, 0.7156, 0.6782], ["B", "4c", 0.232, 0.8121, 0.3431], ["B", "4c", 0.2571, 0.9851, 0.1334], ["O", "4c", 0.062, 0.2763, 0.418], ["O", "4c", 0.0923, 0.7193, 0.654], ["O", "4c", 0.1212, 0.7542, 0.3134], ["O", "4c", 0.1851, 0.2625, 0.7092], ["O", "4c", 0.1997, 0.4193, 0.4837], ["O", "4c", 0.2168, 0.9342, 0.3009], ["O", "4c", 0.2417, 0.7301, 0.8853], ["O", "4c", 0.2432, 0.0989, 0.0977], ["O", "4c", 0.2326, 0.3, 0.0496], ["I", "2a", 0, 0, 0.6393], ["I", "2b", 0, 0.5, -0.1325]], "relaxed_in": "r²SCAN", "starting_structure": "a guess, made by putting other elements into a known structure and scaling its cell"}, "values": {"host_band_gap_eV": 5.35, "stable_charges": [1, -1], "transition_levels": [{"charges": "+1/-1", "above_valence_band_eV": 3.14, "below_conduction_band_eV": 2.21}], "formation_energy_with_fermi_level_at_valence_band_top_eV": {"+1": -1.42, "-1": 4.86}, "formation_energy_with_fermi_level_in_mid_gap_eV": 1.25, "growth_for_these_energies": {"favours_the_defect": "most", "chemical_potentials_from_elements_at_0_K_eV": {"H": -0.71}, "in_equilibrium_with": ["H₂ gas at 1000 K and 1 bar"]}}, "ground_state": {"method": "r²SCAN", "program": "our DFT code", "energy_above_hull_meV_per_atom": 8, "magnetic_order": "none"}, "notes_on_the_results": {"notes": ["Aligned by the mean electrostatic potential, HSE06's valence-band top lies 0.50 eV below r²SCAN's, and its conduction-band bottom 0.17 eV above r²SCAN's, whose gap is 4.68 eV with the supercell's settings. These values leave out spin–orbit coupling, which narrows the ground state's gap by 0.15 eV. Unless it is said below, a deep level stays put while those edges move, so its depth changes by that edge's shift.", "The level (+1/−1) takes more than one electron at once (negative U), and there the charge 0 lies 1.16 eV higher.", "At a charge of +1, it has 1 O at 0.98 Å, and one O atom has moved 1.1 Å towards it. At a charge of −1, it has 1 B at 1.26 Å.", "With the Fermi level at the valence-band top, the formation energy is 2.88 eV at a charge of 0. By these runs that charge is never stable.", "H₂ is taken as no richer than at 1000 K and 1 bar, and all else is at 0 K. Steam and hydrogen's other gaseous compounds are counted only as solids at 0 K, so in a crystal that hydrogen reduces easily the true formation energy is higher. With the Fermi level less than 1.42 eV above the valence-band top, or less than 0.49 eV below the conduction-band bottom, its energy is below zero, so it would form until it had pushed the Fermi level back.", "The remaining notes are on the crystal's structure and ground state.", "The crystal's relaxation moved far from the starting structure.", "The ground state's band edges weren't searched for again with spin–orbit coupling, so its gap with that may be too wide."]}, "run_times": {"this_property": ["Our DFT code, r²SCAN single point (68 atoms, 12 k-points): 42 s on 16 vCPUs (Intel Xeon).", "Our DFT code, HSE06 single point with band energies (68 atoms, 4 k-points, bands at 1 k-point): 6.4 min on 32 vCPUs (Intel Xeon).", "Our DFT code, r²SCAN single point with band energies (68 atoms, 45 k-points, bands at 4 k-points): 2.2 min on 16 vCPUs (Intel Xeon).", "Our DFT code, r²SCAN DFPT Γ-point phonons, permittivity and Born charges with their ground state (68 atoms, 12 k-points, 96-point k-mesh for the field's response in a reduced basis): 90 min on 32 vCPUs (Intel Xeon).", "pydefect, finite-size charge corrections, 13 runs: 2 to 3 s each on 4 vCPUs, summing to 28 s.", "Its runs, timed or not, include those on the perfect crystal, and any on an element, but not those behind its hull of competing phases."]}}